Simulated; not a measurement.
{"formula": "Sr9In3O2", "space_group": "P-3m1", "property": "electric field gradients and quadrupole couplings", "method": {"name": "r²SCAN", "program": "dft", "known_error": "In our tests on 74 crystals, none a known magnet or with a U, 83 quadrupole couplings lay typically 10% from the measured ones, but small ones can be far off, and in four salts with nearly degenerate d orbitals Fe's Mössbauer splittings were mostly 1.6 to 3 times too large."}, "notes": ["The gradients are for atoms at rest. Vzz is the tensor's principal value of largest size. A coupling is the size of eQVzz/h, for the isotope's tabulated quadrupole moment Q (Stone, IAEA, INDC(NDS)-0833, 2021). A site's number counts its element's sites in the structure's order.", "Spin–orbit coupling is left out, which can move the gradients at and beside In. In our tests it moved some heavy elements' by next to nothing, and Bi's in Bi₂Se₃ by over half.", "The gradients are those of the magnetic state, whose order, uneven filling of the orbitals or slight distortion can give a site a gradient or an asymmetry that the structure's symmetry forbids. Where it makes a site's atoms differ, the largest is given. An NQR line leaves out the hyperfine field of that order, which would split it.", "The remaining notes are on the crystal's structure and ground state.", "r²SCAN can give a metal moments that are too large, or that the real one lacks, and can choose the wrong order."], "caution": "Some of these results are doubtful; see the notes after them.", "structure": {"cell": {"a": 7.467, "c": 9.16}, "sites": [["Sr", "3e", 0.5, 0, 0], ["Sr", "6i", 0.1735, 0.8265, 0.3228], ["In", "1a", 0, 0, 0], ["In", "2d", "1/3", "2/3", 0.6641], ["O", "2d", "1/3", "2/3", 0.1649]], "relaxed_in": "r²SCAN", "starting_structure": "a calculated one from the Alexandria database"}, "values": {"sites": {"Sr1": {"Vzz_1e21_V_per_m2": -4.44, "asymmetry": 0.23, "isotope": "87Sr", "quadrupole_coupling_size_MHz": 32.8, "highest_NQR_line_MHz": 5.44}, "Sr2": {"Vzz_1e21_V_per_m2": -0.84, "asymmetry": 0.68, "isotope": "87Sr", "quadrupole_coupling_size_MHz": 6.21, "highest_NQR_line_MHz": 0.996}, "In1": {"Vzz_1e21_V_per_m2": 2.59, "asymmetry": 0.0, "Vzz_axis": "along c", "isotope": "115In", "quadrupole_coupling_size_MHz": 48.3, "highest_NQR_line_MHz": 8.05}, "In2": {"Vzz_1e21_V_per_m2": -1.3, "asymmetry": 0.0, "Vzz_axis": "along c", "isotope": "115In", "quadrupole_coupling_size_MHz": 24.3, "highest_NQR_line_MHz": 4.05}, "O": {"Vzz_1e21_V_per_m2": -0.01}}}, "ground_state": {"method": "r²SCAN", "program": "dft", "energy_above_hull_meV_per_atom": 29, "magnetic_order": "antiferromagnetic"}, "notes_on_the_results": {"notes": ["At In1, a coarser mesh of k-points changes the gradient by 7%.", "At In2, a coarser mesh of k-points changes the gradient by 14%.", "By Löwdin's projections, In1's p orbital along the axis of Vzz holds 0.85 electrons, and the two across it 0.87 each on average; In2's p orbital along the axis of Vzz holds 0.86 electrons, and the two across it 0.85 each on average. These counts move charge from anions to cations, so they compare only between sites with like neighbours, and to about 0.03 electron. In our tests an imbalance of under 0.2 electron followed the gradient poorly.", "At Sr1, Sr2 and O, a coarser mesh of k-points may change the gradient by up to a quarter, or by 0.04 × 10²¹ V/m² where it is small.", "At O the asymmetry comes out as 0.00, and 17O's coupling and highest NQR line as 0.0091 and 0.0027 MHz. Only Vzz is given as a value, and it shows only that the gradient is near zero, since in a metal so small a one may be mostly the k-mesh's noise."]}, "run_times": {"this_property": ["r²SCAN single point with electric field gradients, 2 runs (28 atoms, spin-polarised): 75 s (72 k-points) and 2.4 min (144 k-points) on 16 vCPUs (AMD EPYC).", "r²SCAN single point (28 atoms, 144 k-points, spin-polarised): 2.6 min on 16 vCPUs (AMD EPYC).", "Together these used 1.7 vCPU-hours."]}}